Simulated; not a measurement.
{"formula": "La11Co4Ga9", "space_group": "Cmmm", "property": "Bader charges", "method": {"name": "r²SCAN, with Bader's analysis of the density", "program": "our DFT code", "known_error": "In our tests on over 100 crystals, our DFT code's and VASP's mean charges of an element differed by 0.01 e in the median, and by about 0.3 e at most, in perchlorates, where our DFT code's match a calculation with all the electrons."}, "notes": ["Sites are numbered by element in the order of the structure's list, and are given only where an element's atoms differ by 0.05 e or more.", "A Bader charge is not an oxidation state: in a salt it's usually smaller, and in an alloy it also counts how the atoms share the space.", "Our own script averages the atoms' charges, and gives any maximum of the density on a bond between two like atoms of a non-metal or metalloid to those atoms.", "Electrons between the atoms, as in an electride, count as an atom's unless the density has a maximum there.", "The remaining notes are on the crystal's structure and ground state.", "r²SCAN puts the magnetic metals Cr, Fe and Co too low in energy beside many of their compounds, so one that has been made can seem unstable, most of all where that element is among its competing phases."], "structure": {"cell": {"a": 14.294, "b": 21.336, "c": 3.785}, "sites": [["La", "2a", 0, 0, 0], ["La", "4g", 0.3131, 0, 0], ["La", "4i", 0, 0.1678, 0], ["La", "4i", 0, 0.3773, 0], ["La", "8p", 0.2437, 0.1704, 0], ["Co", "8q", 0.1687, 0.3902, 0.5], ["Ga", "2c", 0.5, 0, 0.5], ["Ga", "8q", 0.0955, 0.2725, 0.5], ["Ga", "8q", 0.1563, 0.0658, 0.5]], "relaxed_in": "r²SCAN", "starting_structure": "a calculated one from the Alexandria database"}, "values": {"mean_charges_e": {"La": 1.16, "Co": -0.97, "Ga": -0.98}, "charges_of_unlike_sites_e": {"La1": 1.21, "La2": 1.26, "La3": 1.14, "La4": 1.27, "La5": 1.05, "Ga1": -1.03, "Ga2": -0.97, "Ga3": -0.97}, "mean_basin_volumes_Å3": {"La": 23.9, "Co": 18.7, "Ga": 26.6}}, "ground_state": {"method": "r²SCAN", "program": "our DFT code", "energy_above_hull_meV_per_atom": 92, "magnetic_order": "none"}, "run_times": {"this_property": ["Our DFT code, r²SCAN single point with Bader charges (24 atoms, 168 k-points): 74 s on 16 vCPUs (Intel Xeon)."]}}